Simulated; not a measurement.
{"material": "amorphous SiO₂/largely crystalline HfO₂ with an oxide layer of 75% Ca and 25% Zr", "family": "dipole layers between amorphous silica and largely crystalline hafnia", "design": {"dopant": "Ca", "codopant": "Zr", "share": 25}, "added_cations_1e14_per_cm2": {"Ca": 5.44, "Zr": 1.81}, "method": "Learned potentials made this structure. NEP89 quenched the two films, and PET-MAD relaxed them, and then, with every mass set to 25 u, melted the middle of the stack at 5000 K, held it at 3200 K for 4.5 ps, cooled it to 1400 K in 9 ps and then to 100 K, and relaxed it. r²SCAN at 500 eV (PAW, Γ point, dipole correction) then relaxed it for up to 12 steps, towards 0.12 eV/Å. Atoms tagged 0 stayed where the potentials put them, and those tagged 2 moved as one body. The undoped stacks' and crystalline oxides' values were calculated beforehand in the DFT code, with the same PAW files. A threshold shift is the vacuum step of a blank, which is the same stack with a layer of HfO₂, less this stack's.", "check_against_measurements": "This method missed its check: for six elements, differences between mean shifts were 0.32 V off, where 0.25 was allowed and predicting no change gives 0.44. That supports a large change's direction, and not its size. The other quantities are unchecked. No measured shift was compared for Ca. No measured shift was compared for Zr.", "limits": "There is no silicon channel, gate metal or fixed charge, and the layer was put at the interface by hand. The potentials have no explicit long-range electrostatics. PET-MAD's energies favour large dipoles more than r²SCAN's do, so it probably exaggerates differences between layers. The slab's free faces can set its gap. The melt's height is fixed by an assumed volume for each oxide, which the added thickness mostly repeats.", "note": "This is one small glass. Its step scatters from glass to glass by 0.6 to 1.2 V, depending on the layer, so only the mean of many is a prediction. A state's shares are as the DFT code divides it among the atoms, and another division would give other shares.", "zero_of_the_shifts": "The blank only adds HfO₂ to HfO₂, which should shift nothing, yet its vacuum step lies 0.26 ± 0.05 V from that of the stack with no layer, for an unknown cause. So the zero of these shifts is unsure by about that much, and those from the blank were mostly more negative than the measured ones.", "threshold_shift_of_all_cells_V": {"mean": -0.646, "standard_error": 0.07, "cells": 127, "mean_from_the_stack_with_no_layer": -0.382}, "r2SCAN": {"vacuum_step_hafnia_less_silica_eV": -0.758, "slab_gap_eV": 3.968, "highest_filled_state_shares": {"O": 0.96, "Si": 0.0, "Hf": 0.04, "Ca": 0.0, "Zr": 0.0}, "lowest_empty_state_shares": {"O": 0.38, "Si": 0.01, "Hf": 0.28, "Ca": 0.01, "Zr": 0.32}, "threshold_shift_V": -0.24, "largest_force_left_eV_per_angstrom": 0.353, "dopants": {"Ca": {"effective_coordination_number": 4.91, "oxygen_bond_angstrom": 2.353, "share_of_its_oxygens_on_Si": 0.73, "share_of_its_oxygens_on_Hf": 0.46}, "Zr": {"effective_coordination_number": 4.29, "oxygen_bond_angstrom": 2.023, "share_of_its_oxygens_on_Si": 0.44, "share_of_its_oxygens_on_Hf": 0.78}}, "Si_O_Si_bridges": 39, "oxygens_on_one_Si": 18, "O_O_bonds": 0}, "structure_from_the_learned_potentials": {"cell_angstrom": [10.5, 10.5, 29.0], "elements": "O O Si Si Si Si O Si O O O Si O O O O O O O O Si Si Si Si O O O O O O O Si O O O O O O Si O Si O O O Si Si Si Si O O Si Si Si O O O Si O O O O O O Si Si Si O O O O O O Hf O O O Hf O Hf O O Hf Hf O Hf O O O O Hf O Hf Hf O O O O O O O O O O O O O O O O Hf O O Hf Hf O Hf O O O O Hf Hf Hf O Hf Hf Hf Hf O O O O O O Hf O O O O Hf Hf O O Hf Ca Zr O O O O Zr Ca O O Ca O Ca O O Ca O Ca", "tags": "010000111110011101010010010000100010011011011011111011111011000100110000112111222221222122211122112221212111111212222112121212211211222112112121111111111111111111", "positions_angstrom": [[1.488, 1.186, 7.036], [5.323, 1.265, 12.451], [5.208, 3.607, 6.38], [2.001, 6.512, 8.6], [0.108, 1.765, 7.73], [2.524, 10.424, 6.81], [8.806, 2.48, 10.957], [0.512, 10.328, 15.767], [3.582, 1.168, 10.341], [1.225, 6.493, 14.569], [2.71, 1.902, 12.939], [10.142, 4.735, 8.03], [2.964, 9.984, 8.328], [10.033, 8.304, 9.645], [4.807, 9.39, 10.062], [9.818, 9.513, 16.493], [0.076, 7.246, 5.236], [8.718, 4.91, 11.809], [6.92, 10.474, 6.248], [6.07, 8.866, 12.431], [5.449, 0.636, 6.582], [6.545, 5.991, 6.521], [4.292, 5.119, 14.224], [3.738, 6.014, 6.244], [5.057, 3.62, 7.996], [6.761, 3.97, 10.047], [7.717, 6.801, 5.765], [5.443, 2.107, 5.903], [2.614, 6.814, 5.412], [1.752, 9.341, 5.878], [2.027, 7.117, 10.059], [5.653, 4.68, 9.059], [9.348, 0.839, 7.221], [1.266, 7.563, 7.604], [8.328, 7.314, 13.117], [9.539, 5.99, 7.209], [3.376, 6.123, 7.829], [0.492, 8.634, 12.208], [8.315, 3.992, 10.571], [9.103, 8.836, 6.351], [10.365, 9.944, 12.941], [0.175, 1.482, 9.351], [10.342, 3.314, 7.25], [8.898, 10.205, 13.45], [4.699, 6.002, 11.539], [9.23, 7.217, 6.165], [3.816, 1.098, 12.045], [0.485, 5.626, 15.666], [4.585, 5.372, 10.064], [9.172, 4.488, 9.281], [9.734, 1.21, 10.697], [4.172, 0.146, 9.207], [4.646, 8.952, 11.607], [4.06, 4.994, 12.602], [6.235, 6.277, 11.974], [7.693, 7.976, 10.623], [7.168, 7.615, 12.111], [7.96, 9.428, 8.445], [0.283, 0.713, 11.858], [8.734, 10.457, 10.569], [6.523, 4.466, 5.954], [3.907, 4.44, 5.816], [3.986, 0.092, 6.062], [8.64, 9.022, 9.816], [1.427, 7.761, 5.988], [8.323, 10.082, 7.019], [5.718, 4.463, 14.688], [3.474, 9.916, 12.225], [5.176, 6.732, 6.054], [1.083, 5.178, 8.64], [6.45, 5.825, 8.172], [5.37, 0.556, 8.201], [7.704, 4.519, 19.012], [4.052, 9.305, 15.044], [7.538, 4.206, 21.942], [1.231, 5.363, 17.107], [3.776, 0.302, 16.353], [8.309, 2.656, 19.656], [7.539, 7.987, 23.321], [0.543, 6.741, 21.739], [4.038, 4.212, 21.951], [5.789, 5.323, 22.225], [4.036, 7.99, 23.326], [10.297, 7.48, 18.431], [5.789, 0.079, 22.233], [0.538, 4.211, 21.951], [9.288, 1.441, 23.714], [2.699, 2.148, 16.188], [2.287, 1.446, 23.721], [4.038, 2.742, 23.345], [5.788, 1.443, 23.711], [0.518, 5.694, 18.956], [4.149, 5.936, 19.258], [1.811, 10.104, 16.704], [2.288, 9.138, 23.758], [2.288, 3.891, 23.764], [4.562, 9.392, 17.564], [9.467, 0.38, 20.087], [9.285, 3.887, 23.763], [0.541, 9.465, 21.941], [4.031, 1.493, 21.758], [6.47, 3.785, 17.682], [2.287, 6.696, 23.704], [0.218, 4.034, 15.109], [7.537, 1.489, 21.756], [7.68, 6.528, 18.332], [8.068, 3.063, 15.18], [5.902, 0.229, 20.072], [3.741, 1.163, 18.357], [2.566, 2.758, 18.164], [1.302, 3.626, 19.489], [4.026, 6.741, 21.74], [9.438, 2.561, 16.62], [0.54, 7.988, 23.326], [5.79, 9.134, 23.753], [2.288, 0.084, 22.239], [7.538, 9.461, 21.935], [3.845, 4.108, 18.525], [6.035, 5.481, 20.063], [4.036, 9.466, 21.941], [8.736, 7.821, 17.0], [0.538, 2.742, 23.346], [4.162, 9.926, 19.479], [9.289, 6.691, 23.693], [6.277, 2.991, 15.945], [9.288, 5.322, 22.225], [2.288, 5.328, 22.23], [5.023, 7.868, 16.126], [5.13, 8.036, 19.72], [5.791, 3.888, 23.764], [4.32, 6.685, 14.602], [2.313, 10.163, 20.093], [5.786, 6.694, 23.692], [0.54, 1.493, 21.758], [7.538, 2.74, 23.342], [2.263, 6.022, 19.913], [9.386, 5.148, 20.141], [9.287, 9.132, 23.751], [0.341, 1.708, 18.166], [7.683, 0.691, 19.191], [9.29, 0.078, 22.234], [4.34, 6.645, 17.483], [7.536, 6.735, 21.737], [10.285, 2.42, 19.945], [0.524, 9.642, 18.799], [7.028, 7.649, 19.843], [0.225, 1.436, 15.458], [3.987, 7.474, 11.742], [9.461, 6.294, 15.871], [6.97, 8.047, 16.024], [1.82, 2.794, 14.533], [1.436, 9.231, 10.218], [9.39, 4.16, 17.792], [5.417, 1.254, 15.596], [2.419, 8.101, 13.756], [7.948, 1.376, 17.326], [6.78, 0.208, 13.775], [7.877, 9.137, 18.746], [0.932, 9.899, 14.246], [8.149, 5.234, 13.995], [3.058, 4.267, 14.791], [10.126, 6.738, 11.354]]}, "structure_after_r2SCAN": {"cell_angstrom": [10.5, 10.5, 29.0], "elements": "O O Si Si Si Si O Si O O O Si O O O O O O O O Si Si Si Si O O O O O O O Si O O O O O O Si O Si O O O Si Si Si Si O O Si Si Si O O O Si O O O O O O Si Si Si O O O O O O Hf O O O Hf O Hf O O Hf Hf O Hf O O O O Hf O Hf Hf O O O O O O O O O O O O O O O O Hf O O Hf Hf O Hf O O O O Hf Hf Hf O Hf Hf Hf Hf O O O O O O Hf O O O O Hf Hf O O Hf Ca Zr O O O O Zr Ca O O Ca O Ca O O Ca O Ca", "tags": "010000111110011101010010010000100010011011011011111011111011000100110000112111222221222122211122112221212111111212222112121212211211222112112121111111111111111111", "positions_angstrom": [[1.488, 1.186, 7.036], [5.313, 1.21, 12.409], [5.208, 3.607, 6.38], [2.001, 6.512, 8.6], [0.108, 1.765, 7.73], [2.524, 10.424, 6.81], [8.682, 2.396, 10.834], [0.423, 10.474, 15.671], [3.593, 1.202, 10.305], [0.855, 6.436, 13.948], [2.721, 1.938, 12.875], [10.142, 4.735, 8.03], [2.964, 9.984, 8.328], [9.852, 7.945, 9.709], [4.805, 9.401, 10.061], [9.695, 9.7, 16.368], [0.076, 7.246, 5.236], [8.725, 4.824, 11.807], [6.92, 10.474, 6.248], [5.975, 8.851, 12.499], [5.449, 0.636, 6.582], [6.545, 5.991, 6.521], [4.137, 5.146, 14.19], [3.738, 6.014, 6.244], [5.057, 3.62, 7.996], [6.738, 3.982, 10.057], [7.717, 6.801, 5.765], [5.443, 2.107, 5.903], [2.614, 6.814, 5.412], [1.752, 9.341, 5.878], [2.06, 7.143, 10.04], [5.653, 4.68, 9.059], [9.348, 0.839, 7.221], [1.266, 7.563, 7.604], [8.312, 7.352, 12.989], [9.539, 5.99, 7.209], [3.376, 6.123, 7.829], [0.483, 8.807, 12.087], [8.301, 3.959, 10.536], [9.103, 8.836, 6.351], [10.326, 10.062, 12.879], [0.212, 1.506, 9.346], [10.342, 3.314, 7.25], [8.849, 10.231, 13.398], [4.669, 6.003, 11.529], [9.23, 7.217, 6.165], [3.805, 1.095, 11.993], [0.301, 5.774, 15.32], [4.587, 5.385, 10.051], [9.149, 4.437, 9.246], [9.748, 1.225, 10.672], [4.172, 0.146, 9.207], [4.595, 8.968, 11.598], [4.012, 4.979, 12.558], [6.204, 6.264, 12.028], [7.403, 8.099, 10.56], [7.084, 7.66, 12.069], [7.96, 9.428, 8.445], [0.222, 0.938, 11.953], [9.005, 10.305, 10.51], [6.523, 4.466, 5.954], [3.907, 4.44, 5.816], [3.986, 0.092, 6.062], [8.588, 8.885, 9.8], [1.427, 7.761, 5.988], [8.323, 10.082, 7.019], [5.517, 4.454, 14.709], [3.41, 9.932, 12.169], [5.176, 6.732, 6.054], [1.083, 5.178, 8.64], [6.45, 5.825, 8.172], [5.37, 0.556, 8.201], [7.637, 4.741, 18.863], [3.89, 9.378, 14.889], [7.488, 4.418, 21.719], [1.139, 5.799, 16.722], [3.678, 0.398, 16.17], [8.254, 2.861, 19.422], [7.488, 8.199, 23.098], [0.493, 6.952, 21.517], [3.988, 4.423, 21.729], [5.738, 5.534, 22.002], [3.986, 8.202, 23.104], [10.162, 7.654, 18.242], [5.738, 0.29, 22.011], [0.488, 4.422, 21.728], [9.238, 1.653, 23.491], [2.626, 2.247, 15.985], [2.237, 1.658, 23.498], [3.988, 2.954, 23.122], [5.738, 1.655, 23.488], [0.444, 5.857, 18.621], [4.077, 6.056, 19.072], [1.698, 10.259, 16.638], [2.238, 9.35, 23.535], [2.238, 4.102, 23.541], [4.448, 9.495, 17.386], [9.396, 0.602, 19.873], [9.234, 4.098, 23.54], [0.491, 9.676, 21.718], [3.98, 1.704, 21.535], [6.412, 3.969, 17.572], [2.236, 6.907, 23.482], [0.075, 4.114, 15.02], [7.486, 1.7, 21.533], [7.596, 6.731, 18.131], [7.972, 3.242, 15.028], [5.846, 0.424, 19.852], [3.728, 1.307, 18.153], [2.522, 2.861, 17.955], [1.249, 3.817, 19.218], [3.976, 6.952, 21.518], [9.412, 2.811, 16.422], [0.49, 8.2, 23.103], [5.74, 9.346, 23.53], [2.238, 0.296, 22.016], [7.488, 9.673, 21.712], [3.759, 4.25, 18.28], [5.977, 5.661, 19.87], [3.986, 9.677, 21.718], [8.637, 7.986, 16.79], [0.488, 2.953, 23.123], [4.104, 10.089, 19.293], [9.239, 6.903, 23.47], [6.261, 2.992, 15.922], [9.238, 5.534, 22.002], [2.238, 5.54, 22.007], [4.92, 7.995, 15.958], [5.078, 8.215, 19.535], [5.741, 4.1, 23.541], [4.166, 6.728, 14.516], [2.252, 10.372, 19.886], [5.736, 6.906, 23.469], [0.49, 1.705, 21.536], [7.488, 2.951, 23.119], [2.177, 6.194, 19.655], [9.37, 5.318, 19.924], [9.237, 9.343, 23.528], [0.232, 1.916, 17.946], [7.61, 0.91, 18.979], [9.239, 0.29, 22.011], [4.306, 6.772, 17.331], [7.486, 6.946, 21.514], [10.221, 2.658, 19.738], [0.425, 9.781, 18.676], [6.97, 7.886, 19.636], [0.131, 1.558, 15.284], [3.968, 7.474, 11.712], [9.314, 6.474, 15.616], [6.858, 8.256, 15.805], [1.688, 2.854, 14.341], [1.211, 9.128, 9.989], [9.397, 4.41, 17.606], [5.375, 1.272, 15.508], [2.314, 8.16, 13.614], [7.802, 1.634, 17.107], [6.734, 0.181, 13.796], [7.806, 9.358, 18.527], [0.878, 9.959, 14.191], [7.821, 5.268, 13.838], [2.802, 4.408, 14.672], [10.206, 6.689, 11.754]]}, "run_times": ["melt and quench of 2 cells with the learned potential PET-MAD, 64 runs (162 atoms): 1,955 to 5,903 s each on 4 vCPUs (AMD EPYC, Intel Xeon).", "r²SCAN relaxation, 127 runs (162 atoms): 81 to 926 s each on 16 vCPUs (AMD EPYC, Intel Xeon).", "HSE06 single point, 4 runs (162 atoms): 489 to 983 s each on 16 vCPUs (AMD EPYC, Intel Xeon)."]}